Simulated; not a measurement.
{"material": "amorphous SiO₂/largely crystalline HfO₂ with an oxide layer of 50% Lu and 50% Tl", "family": "dipole layers between amorphous silica and largely crystalline hafnia", "design": {"dopant": "Tl", "codopant": "Lu", "share": 50}, "added_cations_1e14_per_cm2": {"Lu": 3.63, "Tl": 3.63}, "method": "Learned potentials made this structure. NEP89 quenched the two films, and PET-MAD relaxed them, and then, with every mass set to 25 u, melted the middle of the stack at 5000 K, held it at 3200 K for 4.5 ps, cooled it to 1400 K in 9 ps and then to 100 K, and relaxed it. r²SCAN at 500 eV (PAW, Γ point, dipole correction) then relaxed it for up to 12 steps, towards 0.12 eV/Å. Atoms tagged 0 stayed where the potentials put them, and those tagged 2 moved as one body. The undoped stacks' and crystalline oxides' values were calculated beforehand in the DFT code, with the same PAW files. A threshold shift is the vacuum step of a blank, which is the same stack with a layer of HfO₂, less this stack's.", "check_against_measurements": "This method missed its check: for six elements, differences between mean shifts were 0.32 V off, where 0.25 was allowed and predicting no change gives 0.44. That supports a large change's direction, and not its size. The other quantities are unchecked. No measured shift was compared for Lu. No measured shift was compared for Tl.", "limits": "There is no silicon channel, gate metal or fixed charge, and the layer was put at the interface by hand. The potentials have no explicit long-range electrostatics. PET-MAD's energies favour large dipoles more than r²SCAN's do, so it probably exaggerates differences between layers. The slab's free faces can set its gap. The melt's height is fixed by an assumed volume for each oxide, which the added thickness mostly repeats.", "note": "This is one small glass. Its step scatters from glass to glass by 0.6 to 1.2 V, depending on the layer, so only the mean of many is a prediction. A state's shares are as the DFT code divides it among the atoms, and another division would give other shares.", "zero_of_the_shifts": "The blank only adds HfO₂ to HfO₂, which should shift nothing, yet its vacuum step lies 0.26 ± 0.05 V from that of the stack with no layer, for an unknown cause. So the zero of these shifts is unsure by about that much, and those from the blank were mostly more negative than the measured ones.", "threshold_shift_of_all_cells_V": {"mean": -0.734, "standard_error": 0.084, "cells": 125, "mean_from_the_stack_with_no_layer": -0.454}, "r2SCAN": {"vacuum_step_hafnia_less_silica_eV": -0.342, "slab_gap_eV": 3.093, "highest_filled_state_shares": {"O": 0.64, "Si": 0.01, "Hf": 0.02, "Lu": 0.03, "Tl": 0.29}, "lowest_empty_state_shares": {"O": 0.37, "Si": 0.04, "Hf": 0.01, "Lu": 0.07, "Tl": 0.52}, "threshold_shift_V": -1.12, "largest_force_left_eV_per_angstrom": 0.11, "dopants": {"Lu": {"effective_coordination_number": 4.96, "oxygen_bond_angstrom": 2.191, "share_of_its_oxygens_on_Si": 0.35, "share_of_its_oxygens_on_Hf": 0.75}, "Tl": {"effective_coordination_number": 3.78, "oxygen_bond_angstrom": 2.657, "share_of_its_oxygens_on_Si": 0.5, "share_of_its_oxygens_on_Hf": 0.57}}, "Si_O_Si_bridges": 44, "oxygens_on_one_Si": 8, "O_O_bonds": 0}, "structure_from_the_learned_potentials": {"cell_angstrom": [10.5, 10.5, 29.0], "elements": "O Si O O O O O O O O O O O Si Si Si O O Si Si O O O O Si Si O Si Si O Si O Si O O O O Si O Si Si O O O Si O O O O O Si O O O O O O O Si O Si O Si O O Si Si Si Si O O O Hf O O Hf Hf O O O O O O O O O O O O Hf O O O Hf O Hf O O O O O O Hf O Hf O O Hf Hf Hf O O Hf O O O Hf Hf O O O O Hf O Hf Hf O Hf O Hf O Hf O O Hf Hf O O O Hf O O O Hf O Lu O O O Lu O Tl Tl Lu Tl O O O Lu Tl", "tags": "0110011100010000110011011111000110010011100000101001011000011110001100111112112222211121222111121121222111221121222211221121212211222112221112121111111111111111", "positions_angstrom": [[9.02, 7.674, 6.029], [9.732, 7.051, 11.228], [2.579, 5.289, 13.345], [6.569, 7.898, 8.639], [5.704, 0.952, 7.681], [3.204, 7.501, 10.624], [7.627, 5.244, 14.076], [4.742, 10.326, 14.397], [7.184, 9.766, 6.091], [5.627, 4.313, 5.463], [6.888, 3.154, 7.348], [4.516, 9.67, 11.726], [9.786, 10.264, 5.989], [10.114, 6.482, 6.367], [3.222, 9.884, 6.309], [6.782, 3.162, 5.72], [9.09, 5.698, 11.894], [1.527, 3.451, 11.698], [4.653, 4.762, 6.729], [9.652, 3.538, 6.004], [5.497, 5.722, 10.154], [0.741, 6.904, 10.739], [3.261, 10.345, 7.861], [5.777, 2.949, 9.737], [7.569, 5.57, 12.508], [2.111, 6.55, 9.859], [2.28, 9.977, 10.271], [6.586, 4.687, 15.289], [9.175, 4.836, 8.626], [6.327, 1.685, 5.229], [5.993, 0.391, 6.157], [7.433, 9.355, 10.636], [3.047, 8.962, 11.398], [0.166, 2.249, 5.862], [3.303, 5.57, 6.304], [5.132, 4.449, 14.667], [5.41, 5.811, 7.695], [2.508, 6.942, 6.721], [2.379, 8.658, 12.83], [5.482, 4.218, 10.789], [7.914, 8.551, 9.302], [2.224, 7.022, 8.314], [3.272, 8.268, 6.229], [9.987, 6.098, 7.959], [8.67, 9.215, 6.52], [1.891, 0.118, 5.688], [8.866, 7.409, 9.915], [4.352, 3.371, 7.565], [6.84, 9.521, 13.114], [10.084, 5.055, 5.557], [0.534, 0.724, 6.392], [10.236, 4.12, 9.777], [1.067, 7.062, 6.01], [9.213, 8.289, 12.245], [4.156, 3.952, 11.609], [8.748, 9.251, 8.141], [8.274, 3.358, 5.148], [9.363, 3.619, 7.587], [5.638, 2.512, 8.154], [5.803, 1.427, 12.723], [7.581, 8.545, 12.076], [6.812, 4.312, 11.77], [1.342, 3.551, 10.079], [4.597, 10.316, 5.589], [0.81, 0.624, 8.021], [6.348, 6.304, 8.895], [5.395, 10.384, 12.911], [2.846, 3.867, 12.611], [2.168, 0.381, 8.911], [7.698, 5.417, 8.89], [6.915, 7.052, 12.18], [2.232, 4.924, 9.732], [0.376, 7.574, 17.577], [6.808, 0.529, 16.279], [7.265, 8.784, 20.245], [2.011, 0.735, 23.419], [2.138, 9.922, 19.634], [9.447, 6.488, 16.503], [3.76, 7.134, 23.851], [3.76, 9.941, 23.792], [7.259, 9.943, 23.8], [7.262, 1.884, 23.85], [3.761, 4.691, 23.797], [1.956, 3.593, 18.108], [5.589, 3.02, 18.251], [4.054, 5.675, 18.955], [9.001, 4.738, 21.843], [0.117, 8.879, 15.835], [9.01, 7.459, 22.036], [9.01, 0.737, 23.422], [5.509, 9.986, 21.838], [3.848, 1.783, 16.433], [7.367, 8.356, 15.952], [5.581, 9.843, 19.664], [1.755, 1.095, 18.504], [2.011, 5.986, 23.424], [1.616, 6.537, 18.86], [9.457, 6.51, 18.913], [9.0, 9.987, 21.838], [7.171, 0.591, 19.021], [7.258, 4.694, 23.805], [5.51, 4.738, 21.843], [5.512, 0.736, 23.423], [3.73, 3.461, 20.185], [5.576, 4.51, 19.648], [0.301, 9.026, 20.123], [3.76, 1.882, 23.85], [0.261, 3.322, 22.324], [0.092, 2.332, 18.468], [8.827, 4.818, 19.727], [2.008, 4.733, 21.841], [6.682, 5.715, 16.508], [3.762, 8.572, 22.321], [2.011, 2.207, 22.032], [5.511, 7.459, 22.038], [2.008, 9.982, 21.836], [2.178, 4.871, 19.66], [7.845, 6.962, 17.536], [0.258, 9.941, 23.789], [0.262, 7.134, 23.85], [7.026, 5.84, 19.139], [8.853, 3.527, 18.169], [0.261, 8.571, 22.32], [9.928, 1.164, 19.816], [7.261, 3.327, 22.327], [8.922, 9.967, 19.733], [7.262, 7.135, 23.852], [3.761, 3.323, 22.323], [9.031, 8.874, 17.992], [7.378, 2.107, 17.501], [0.262, 1.882, 23.849], [9.009, 5.988, 23.427], [5.513, 2.209, 22.038], [7.281, 3.542, 20.303], [5.662, 9.299, 15.985], [5.512, 5.987, 23.428], [9.011, 2.211, 22.036], [0.26, 4.692, 23.795], [2.044, 8.931, 17.92], [3.568, 2.221, 18.291], [3.764, 8.719, 20.173], [2.011, 7.456, 22.034], [0.252, 3.852, 20.077], [7.26, 8.576, 22.324], [9.378, 1.314, 17.092], [4.942, 2.309, 14.685], [4.285, 7.84, 15.658], [7.024, 3.153, 15.735], [1.854, 6.74, 16.231], [2.806, 7.127, 14.32], [2.022, 2.114, 9.488], [1.469, 3.889, 15.44], [10.269, 6.805, 14.427], [8.874, 9.937, 16.191], [1.946, 0.069, 15.335], [3.075, 2.72, 13.717], [4.055, 0.653, 19.435], [5.322, 8.829, 17.921], [3.505, 7.354, 17.718], [7.945, 1.834, 11.639]]}, "structure_after_r2SCAN": {"cell_angstrom": [10.5, 10.5, 29.0], "elements": "O Si O O O O O O O O O O O Si Si Si O O Si Si O O O O Si Si O Si Si O Si O Si O O O O Si O Si Si O O O Si O O O O O Si O O O O O O O Si O Si O Si O O Si Si Si Si O O O Hf O O Hf Hf O O O O O O O O O O O O Hf O O O Hf O Hf O O O O O O Hf O Hf O O Hf Hf Hf O O Hf O O O Hf Hf O O O O Hf O Hf Hf O Hf O Hf O Hf O O Hf Hf O O O Hf O O O Hf O Lu O O O Lu O Tl Tl Lu Tl O O O Lu Tl", "tags": "0110011100010000110011011111000110010011100000101001011000011110001100111112112222211121222111121121222111221121222211221121212211222112221112121111111111111111", "positions_angstrom": [[9.02, 7.674, 6.029], [9.758, 7.062, 11.2], [2.638, 5.278, 13.223], [6.569, 7.898, 8.639], [5.704, 0.952, 7.681], [3.248, 7.491, 10.589], [7.731, 5.261, 13.992], [4.747, 10.351, 14.235], [7.184, 9.766, 6.091], [5.627, 4.313, 5.463], [6.888, 3.154, 7.348], [4.578, 9.67, 11.577], [9.786, 10.264, 5.989], [10.114, 6.482, 6.367], [3.222, 9.884, 6.309], [6.782, 3.162, 5.72], [9.104, 5.681, 11.771], [1.546, 3.405, 11.675], [4.653, 4.762, 6.729], [9.652, 3.538, 6.004], [5.497, 5.704, 10.143], [0.766, 6.927, 10.704], [3.261, 10.345, 7.861], [5.811, 2.935, 9.719], [7.611, 5.561, 12.434], [2.133, 6.542, 9.857], [2.272, 9.962, 10.245], [6.674, 4.697, 15.174], [9.175, 4.836, 8.626], [6.327, 1.685, 5.229], [5.993, 0.391, 6.157], [7.439, 9.369, 10.619], [3.095, 8.964, 11.334], [0.166, 2.249, 5.862], [3.303, 5.57, 6.304], [5.225, 4.47, 14.535], [5.41, 5.811, 7.695], [2.508, 6.942, 6.721], [2.453, 8.701, 12.772], [5.503, 4.195, 10.772], [7.914, 8.554, 9.299], [2.224, 7.022, 8.314], [3.272, 8.268, 6.229], [9.987, 6.098, 7.959], [8.67, 9.215, 6.52], [1.891, 0.118, 5.688], [8.89, 7.43, 9.888], [4.352, 3.371, 7.565], [6.837, 9.494, 13.081], [10.084, 5.055, 5.557], [0.534, 0.724, 6.392], [10.261, 4.11, 9.751], [1.067, 7.062, 6.01], [9.221, 8.299, 12.208], [4.168, 3.886, 11.544], [8.748, 9.251, 8.141], [8.274, 3.358, 5.148], [9.363, 3.619, 7.587], [5.638, 2.512, 8.154], [5.885, 1.417, 12.561], [7.591, 8.53, 12.042], [6.844, 4.295, 11.727], [1.36, 3.543, 10.067], [4.597, 10.316, 5.589], [0.81, 0.624, 8.021], [6.348, 6.304, 8.895], [5.427, 10.394, 12.773], [2.881, 3.821, 12.578], [2.168, 0.381, 8.911], [7.698, 5.417, 8.89], [6.93, 7.037, 12.115], [2.245, 4.918, 9.72], [0.547, 7.537, 17.403], [6.99, 0.526, 16.002], [7.439, 8.733, 19.98], [2.185, 0.675, 23.163], [2.317, 9.877, 19.396], [9.59, 6.447, 16.319], [3.934, 7.074, 23.595], [3.934, 9.881, 23.536], [7.433, 9.883, 23.543], [7.436, 1.824, 23.594], [3.935, 4.632, 23.541], [2.147, 3.55, 17.84], [5.757, 2.974, 18.013], [4.226, 5.626, 18.738], [9.174, 4.678, 21.587], [0.306, 8.809, 15.588], [9.183, 7.4, 21.78], [9.184, 0.678, 23.166], [5.683, 9.926, 21.582], [4.07, 1.597, 16.273], [7.536, 8.33, 15.738], [5.758, 9.812, 19.428], [1.927, 1.06, 18.303], [2.185, 5.926, 23.168], [1.795, 6.491, 18.662], [9.63, 6.484, 18.717], [9.173, 9.927, 21.582], [7.332, 0.547, 18.766], [7.432, 4.634, 23.549], [5.683, 4.678, 21.586], [5.686, 0.677, 23.167], [3.908, 3.408, 19.937], [5.759, 4.466, 19.403], [0.468, 8.973, 19.864], [3.934, 1.822, 23.593], [0.435, 3.263, 22.068], [0.266, 2.284, 18.224], [9.004, 4.767, 19.487], [2.182, 4.674, 21.585], [6.773, 5.713, 16.398], [3.936, 8.512, 22.065], [2.185, 2.147, 21.776], [5.685, 7.399, 21.782], [2.182, 9.923, 21.58], [2.36, 4.812, 19.415], [8.009, 6.961, 17.37], [0.432, 9.882, 23.533], [0.435, 7.074, 23.593], [7.214, 5.808, 18.966], [9.032, 3.494, 17.909], [0.435, 8.511, 22.064], [10.079, 1.127, 19.563], [7.434, 3.268, 22.07], [9.1, 9.921, 19.493], [7.436, 7.076, 23.596], [3.935, 3.263, 22.067], [9.219, 8.844, 17.751], [7.553, 2.069, 17.279], [0.436, 1.823, 23.592], [9.183, 5.928, 23.171], [5.687, 2.15, 21.782], [7.46, 3.474, 20.04], [5.836, 9.294, 15.75], [5.686, 5.927, 23.172], [9.185, 2.151, 21.78], [0.433, 4.632, 23.539], [2.206, 8.891, 17.692], [3.742, 2.154, 18.085], [3.943, 8.649, 19.897], [2.184, 7.397, 21.778], [0.43, 3.791, 19.817], [7.434, 8.516, 22.068], [9.563, 1.272, 16.846], [5.072, 2.3, 14.557], [4.472, 7.824, 15.458], [7.137, 3.154, 15.546], [2.024, 6.637, 16.06], [2.954, 7.113, 14.2], [2.039, 2.106, 9.461], [1.321, 4.134, 15.381], [10.371, 6.839, 14.241], [9.074, 9.897, 15.933], [2.054, 0.292, 14.996], [3.148, 2.678, 13.668], [4.218, 0.609, 19.254], [5.51, 8.827, 17.677], [3.705, 7.343, 17.549], [8.055, 1.858, 11.597]]}, "run_times": ["melt and quench of 2 cells with the learned potential PET-MAD, 64 runs (160 atoms): 1,968 to 5,215 s each on 4 vCPUs (AMD EPYC, Intel Xeon).", "r²SCAN relaxation, 125 runs (160 atoms): 128 to 1,288 s each on 16 vCPUs (AMD EPYC, Intel Xeon).", "HSE06 single point, 4 runs (160 atoms): 514 to 918 s each on 16 vCPUs (AMD EPYC, Intel Xeon)."]}